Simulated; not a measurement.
{"formula": "LaRh2GaSn", "space_group": "P4/nmm", "property": "optical response and colour of a metal", "method": {"name": "r²SCAN", "program": "dft", "known_error": "In our tests on 21 metals, its reflectance near 633 nm missed the measured one by 4 percentage points in the median, but by 19 to 28 in copper, TiN and AuAl₂, and in an earlier test by 38 in VN."}, "notes": ["The spectrum is that of independent particles, without local fields or spin–orbit coupling. The free electrons' damping isn't calculated, but taken as 0.1 eV. The transitions between bands are smeared by 0.1 eV, and their lifetimes, which would smooth peaks and dips, are left out.", "A reflectance is a flat surface's at normal incidence, and the colour is that of its mirror reflection in daylight. They and ε are means over polarisations. The film is free-standing and has that mean ε, and the sunlight is AM1.5G. The sphere is far smaller than the wavelength, and a value for a range is a mean over photon energy. The dip is the lowest clear local minimum from 390 to 750 nm, and its place is only rough.", "r²SCAN misplaces the f levels of La, so the transitions from or to them are unreliable.", "The lowest plasmon is taken as the first energy at which ε₁ rises through zero with an ε₂ under 2, or under 5 if that zero is sharp. The strongest peak of energy loss can lie far higher. Over 8 eV ε₁ often grazes zero, so the plasmon can be many eV wide, and another zero could have counted. Its energy hasn't been tested against measurement."], "values": {"unscreened_plasma_energy_of_free_electrons_eV": 3.64, "least_unscreened_plasma_energy_over_polarisations_eV": 2.74, "polarisation_of_plasmon_and_onset": "across c", "lowest_plasmon_eV": 13.15, "interband_onset_eV": null, "reflectance_percent": {"450 nm": 52, "550 nm": 54, "633 nm": 48, "650 nm": 47}, "permittivity_at_633_nm": {"ε1": 4.0, "ε2": 18}, "dip_in_reflectance": {"wavelength_nm": 700, "reflectance_percent": 46}, "interband_ε2": {"0.5 eV": 65, "0.75 eV": 46, "1 eV": 30, "1.25 eV": 23, "1.5 eV": 15, "2 eV": 19, "3 eV": 9.2, "5 eV": 5.7}, "colour_CIELAB": {"L*": 78, "a*": -5, "b*": 2, "C*": 5}, "sunlight_absorbed_by_an_opaque_piece_percent": 43, "daylight_through_a_10_nm_film_percent": 24, "width_of_hyperbolic_range_eV": 0.0, "absorption_of_a_small_sphere_in_water_um2_per_um3": {"400 to 700 nm": 19, "700 to 1350 nm": 7.3}, "mean_interband_ε2_from_800_to_2500_nm": 34}, "structure": {"origin_choice": 2, "cell": {"a": 4.446, "c": 10.32}, "sites": [["La", "2c", 0.25, 0.25, 0.2549], ["Rh", "2a", 0.75, 0.25, 0], ["Rh", "2c", 0.25, 0.25, 0.6094], ["Ga", "2b", 0.75, 0.25, 0.5], ["Sn", "2c", 0.25, 0.25, 0.8637]], "relaxed_in": "r²SCAN", "starting_structure": "a calculated one from the Open Quantum Materials Database"}, "ground_state": {"method": "r²SCAN", "program": "dft", "energy_above_hull_meV_per_atom": 33, "magnetic_order": "none"}, "notes_on_the_results": {"notes": ["The free electrons' plasma energy is 3.64 eV (4.0 across c and 2.7 along c). The plasmon is given for light polarised across c, where the crystal conducts best. That polarisation's ε₁ first rises through zero at 1.60 eV, but with an ε₂ of 15 that is too damped to count as a plasmon. The lowest zero that is sharp, or has little loss, is the plasmon at 13.15 eV.", "Up to 8 eV, the mean ε₂ of the transitions between bands has local peaks of 20 at 2.1 eV and 6.8 at 7.0 eV. For light polarised across c, the ε₂ of the transitions between bands is already over 1 at 0.3 eV, the lowest energy that is looked at, so no onset is given. A clear window, in which it stays under 1 just above the plasmon, is looked for only where the plasmon lies under 5 eV.", "At 633 nm, depending on the polarisation, it reflects 51% across c and 44% along c, a contrast of 7 points.", "Between 0.5 and 5 eV, a small sphere of it in water absorbs with its most prominent peak at 1.65 eV, where its cross-section for each volume is 12 μm² per μm³ and ε is −3.2 + 12i for the polarisation that absorbs most. By 5 eV that cross-section has risen further, to 71. The sphere's plasmon needs ε₁ near −3.5 and a small ε₂.", "From 3.21 eV to 3.76 eV, ε₁ is negative for one polarisation and positive for another, and that is the widest of several such stretches. But to count as hyperbolic it has to be larger in size than ε₂ in both, and no such range is 0.05 eV wide. Within that stretch it comes nearest at 3.41 eV, where ε is −0.94 + 8.0i across c and 0.93 + 8.0i along c."]}, "run_times": {"this_property": ["r²SCAN single point with independent-particle optics (10 atoms, 294 k-points, 147-point k-mesh for the optics, 179 bands, k·p interpolation between the k-points): 1.9 min on 4 vCPUs (AMD EPYC)."]}}